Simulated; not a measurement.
{"formula": "Sr4Pd2Pt", "space_group": "R-3m", "property": "magnetic ground state among collinear orders", "method": {"name": "r²SCAN", "program": "dft", "known_error": "On metals with no moment on V to Ni or in an f shell in our tests, it told rightly whether a magnet has a net moment or is an antiferromagnet in 4 of 7, gave moments to 7 of 18 that have no magnetic order, and made weak magnets' moments several times too large. Its competing phases and elements may have used any of our builds. Put on one zero, their energies agreed within 0.13 meV per atom in nine of ten, but about one magnetic run in fifty ended in another state."}, "notes": ["The values with spin–orbit coupling rest on a further run, with no atom moved and the spins started along c. All the others leave it out.", "The polarisation is averaged over about 0.1 eV.", "This is the lowest state found from two collinear starts."], "caution": "Some of these results are doubtful; see the notes after them.", "values": {"magnetic_order": "ferromagnetic", "kind_of_order_is_decided_in_this_method": false, "net_moment_μB_per_formula_unit": 0.27, "magnetisation_T": 0.015, "spin_polarisation_at_fermi_level_percent": 9, "with_spin_orbit": {"net_spin_moment_μB_per_formula_unit": 0.35}, "without_it_on_the_same_k_points": {"net_spin_moment_μB_per_formula_unit": 0.4}}, "structure": {"cell": {"a": 5.226, "c": 25.884}, "sites": [["Sr", "6c", 0, 0, 0.1221], ["Sr", "6c", 0, 0, 0.372], ["Pd", "6c", 0, 0, 0.2491], ["Pt", "3a", 0, 0, 0]], "relaxed_in": "r²SCAN", "starting_structure": "a calculated one from the Alexandria database"}, "ground_state": {"method": "r²SCAN", "program": "dft", "energy_above_hull_meV_per_atom": 76}, "notes_on_the_results": {"notes": ["The magnetic order is undecided, since no order with opposed spins was tried. The values are for parallel spins. The moment lies between the atoms. DFT often gives a metal weak moments that the real one lacks, so this one's may not be real.", "Its states at the Fermi level have no value with spin–orbit coupling, since the ground state and the further runs with it and without it don't all have the same net moment, which may or may not be the coupling's doing."]}}